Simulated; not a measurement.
{"formula": "SrCu2Se2", "space_group": "P-3m1", "property": "effective masses", "method": {"name": "r²SCAN without spin–orbit coupling or phonons, as the bare bands' conductivity masses, averaged over each edge's carriers at 300 K", "program": "The DFT code and BoltzTraP2 26.3.1"}, "notes": ["A carrier's mass is the harmonic mean over directions.", "The distance to the next band is the least at one k-point, among the states within 0.1 eV of the edge.", "Spin–orbit coupling splits a degenerate valence top, and can make the holes' density-of-states mass lighter.", "The remaining notes are on the crystal's structure and ground state.", "r²SCAN puts Cu's and Ag's filled d levels too high, so such a compound's gap is typically 0.6 to 1.1 eV too narrow, and can close."], "caution": "Some of these results are doubtful; see the notes after them.", "values": {"electron_mass_mₑ": 0.15, "electron_masses_by_direction_mₑ": {"in the ab plane": 0.14, "along c": 0.16}, "electron_density_of_states_mass_mₑ": 0.14, "effective_density_of_conduction_states_at_300_K_per_cm3": 1.3e+18, "conduction_bottom_at": "Γ", "distance_to_the_next_conduction_band_eV": 0.76, "hole_mass_mₑ": 0.62, "hole_masses_by_direction_mₑ": {"in the ab plane": 0.5, "along c": 1.2}, "hole_density_of_states_mass_mₑ": 1.1, "effective_density_of_valence_states_at_300_K_per_cm3": 3e+19, "valence_top_at": "Γ", "distance_to_the_next_valence_band_eV": 0.0}, "structure": {"cell": {"a": 4.16, "c": 7.018}, "sites": [["Sr", "1a", 0, 0, 0], ["Cu", "2d", "1/3", "2/3", 0.3707], ["Se", "2d", "1/3", "2/3", 0.7281]], "relaxed_in": "r²SCAN", "starting_structure": "a calculated one from the Alexandria database"}, "ground_state": {"method": "r²SCAN", "program": "dft", "energy_above_hull_meV_per_atom": 68, "magnetic_order": "none"}, "notes_on_the_results": {"notes": ["Two bands meet at the valence top, to within 5 meV.", "The gap of these bands, 0.95 eV, is well under HSE06's with spin–orbit coupling, 1.61, so a light band's mass is probably too light.", "The remaining notes are on the crystal's structure and ground state.", "Another structure of this formula, one built by analogy in space group Pnma, lies 32 meV per atom below the crystal."], "on_the_method": {"known_error": "These bands' gap is far from HSE06's, which our tests don't cover, and a light band's mass can then be off by a factor of two or more."}}, "run_times": {"this_property": ["r²SCAN single point with band energies, 6 runs (5 atoms, 243 k-points): from 9 s (bands at 113 k-points) to 17 s (bands at 320 k-points) on 4 vCPUs (AMD EPYC), summing to 74 s.", "BoltzTraP2, band interpolation and Boltzmann transport (5 atoms, 5 bands, 428 irreducible k-points): 43 s on 4 vCPUs (AMD EPYC).", "Together these used 7.8 vCPU-minutes."]}}